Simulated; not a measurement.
{"formula": "PdIr2F9", "space_group": "P321", "property": "phonon spectrum", "method": {"name": "harmonic phonons by finite displacements in r²SCAN", "program": "The DFT code for the forces and phonopy 4.13 for the dynamical matrices, with our own scripts for the force constants, their interpolation and the sums", "known_error": "In our tests on crystals that r²SCAN makes magnetic metals, the highest optical frequency at Γ, without any longitudinal shift, was typically 4% from the measured one and at worst 19% (12 crystals), but it gave a stable ferromagnet (hcp Co) a large imaginary mode in two programs. Those tests had phonopy's usual interpolation, and not this one, which hasn't been tested against measurement. It's least sure for the softest sound waves, which it can make too stiff or too soft, and so for the displacements, above all in layers, chains or molecules."}, "notes": ["The force constants are from frozen waves at 4 distinct wavevectors, on a superlattice that is at least 10 Å across.", "The electrons are smeared by 0.15 eV, which weakens any anomaly that comes from the Fermi surface.", "The sums over the modes are given whether or not the crystal survives to each temperature, and leave out anharmonicity, thermal expansion, the electrons' part and the spins' part.", "The k-points can move a metal's low modes far: in our tests a denser mesh raised one by half in one metal, and made a large imaginary one real in another.", "The spectrum is that of this magnetic state, and weak moments that the real metal lacks could hide an instability.", "An instability that the Fermi surface causes between the calculated wavevectors could be missed, as could a weak one to a uniform strain.", "The Debye temperature is that of a Debye spectrum with the same mean frequency, and can lie far from the usual one, which rests on the sound waves.", "The values leave out spin–orbit coupling.", "The remaining notes are on the crystal's structure and ground state.", "Without a U, r²SCAN can turn an insulating oxide or halide with moments into a metal.", "The magnetic orders were compared without spin–orbit coupling, which is strong on Ir, and can change which is lowest.", "r²SCAN can give a metal moments that are too large, or that the real one lacks, and can choose the wrong order."], "caution": "Some of these results are doubtful; see the notes after them.", "structure": {"cell": {"a": 5.054, "c": 7.383}, "sites": [["Pd", "1a", 0, 0, 0], ["Ir", "2d", "1/3", "2/3", 0.3462], ["F", "3f", 0.6547, 0, 0.5], ["F", "6g", 0.0353, 0.3502, 0.1912]], "relaxed_in": "r²SCAN", "starting_structure": "a calculated one, made by putting other elements into a structure from the Materials Project or the Crystallography Open Database and relaxing it with the learned potential PET-OMat"}, "values": {"has_imaginary_modes": false, "highest_frequency_cm-1": 600, "optical_frequencies_at_gamma_cm-1": [92, 92, 112, 112, 118, 134, 134, 153, 176, 176, 184, 210, 213, 213, 236, 249, 254, 254, 277, 287, 287, 360, 360, 384, 502, 543, 543, 551, 551, 559, 559, 561, 594], "frequencies_at_zone_boundary_cm-1": {"A": [46, 46, 62, 62, 74, 84, 109, 109, 145, 145, 148, 185, 185, 189, 209, 209, 214, 235, 257, 257, 262, 263, 279, 279, 365, 365, 384, 517, 542, 542, 549, 549, 550, 563, 563, 600], "L": [53, 59, 76, 82, 91, 98, 108, 119, 120, 130, 135, 150, 162, 195, 200, 217, 233, 234, 246, 247, 267, 274, 277, 290, 368, 371, 381, 518, 535, 546, 547, 550, 556, 563, 568, 583], "M": [56, 64, 67, 77, 84, 100, 101, 122, 126, 126, 142, 150, 173, 188, 201, 217, 229, 237, 248, 252, 263, 271, 275, 288, 373, 373, 380, 522, 531, 545, 550, 550, 553, 565, 569, 582]}, "dispersion_cm-1": {"(ζ, 0, 0)": {"ζ = 0": [0, 0, 0, 92, 92, 112, 112, 118, 134, 134, 153, 176, 176, 184, 210, 213, 213, 236, 249, 254, 254, 277, 287, 287, 360, 360, 384, 502, 543, 543, 551, 551, 559, 559, 561, 594], "ζ = 1/4*": [36, 38, 62, 85, 93, 99, 108, 114, 133, 136, 149, 154, 177, 193, 202, 216, 222, 238, 246, 254, 265, 265, 281, 285, 368, 370, 379, 510, 542, 545, 548, 551, 556, 562, 563, 588], "ζ = 1/2": [56, 64, 67, 77, 84, 100, 101, 122, 126, 126, 142, 150, 173, 188, 201, 217, 229, 237, 248, 252, 263, 271, 275, 288, 373, 373, 380, 522, 531, 545, 550, 550, 553, 565, 569, 582]}, "(ζ, ζ, 0)": {"ζ = 0": [0, 0, 0, 92, 92, 112, 112, 118, 134, 134, 153, 176, 176, 184, 210, 213, 213, 236, 249, 254, 254, 277, 287, 287, 360, 360, 384, 502, 543, 543, 551, 551, 559, 559, 561, 594], "ζ = 1/3*": [52, 55, 55, 87, 100, 100, 116, 116, 121, 132, 141, 141, 178, 188, 188, 225, 225, 233, 250, 250, 255, 281, 281, 288, 371, 371, 384, 525, 525, 548, 550, 550, 551, 567, 567, 581], "ζ = 1/2": [56, 64, 67, 77, 84, 100, 101, 122, 126, 126, 142, 150, 173, 188, 201, 217, 229, 237, 248, 252, 263, 271, 275, 288, 373, 373, 380, 522, 531, 545, 550, 550, 553, 565, 569, 582]}, "(0, 0, ζ)": {"ζ = 0": [0, 0, 0, 92, 92, 112, 112, 118, 134, 134, 153, 176, 176, 184, 210, 213, 213, 236, 249, 254, 254, 277, 287, 287, 360, 360, 384, 502, 543, 543, 551, 551, 559, 559, 561, 594], "ζ = 1/4*": [27, 31, 42, 69, 88, 102, 107, 119, 138, 143, 151, 173, 187, 188, 208, 212, 214, 236, 252, 252, 261, 273, 277, 287, 362, 363, 384, 509, 542, 545, 546, 553, 556, 559, 563, 597], "ζ = 1/2": [46, 46, 62, 62, 74, 84, 109, 109, 145, 145, 148, 185, 185, 189, 209, 209, 214, 235, 257, 257, 262, 263, 279, 279, 365, 365, 384, 517, 542, 542, 549, 549, 550, 563, 563, 600]}}, "density_of_states": {"bin_width_cm-1": 40, "percent_of_modes": [1, 9, 12, 11, 6, 11, 12, 5, 0, 8, 0, 0, 2, 15, 8, 0]}, "mean_frequency_cm-1": 282, "mean_frequency_by_element_cm-1": {"Pd": 126, "Ir": 188, "F": 320}, "debye_temperature_of_the_mean_frequency_K": 541, "widest_gap_cm-1": 118, "branch_groups": [{"branches": 24, "range_cm-1": [0, 292], "kinetic_energy_percent": {"F": 67, "Ir": 21, "Pd": 12}}, {"branches": 3, "range_cm-1": [360, 384], "kinetic_energy_percent": {"F": 90}}, {"branches": 8, "range_cm-1": [502, 569], "kinetic_energy_percent": {"F": 92}}, {"branches": 1, "range_cm-1": [581, 600], "kinetic_energy_percent": {"F": 90}}], "zero_point_energy_meV_per_atom": 52.4, "vibrational_free_energy_meV_per_atom": {"50 K": 52, "100 K": 49, "200 K": 36, "298 K": 13, "600 K": -93, "1000 K": -292}, "vibrational_entropy_J_per_K_mol_atoms": {"50 K": 2.7, "100 K": 8.0, "200 K": 17.9, "298 K": 25.5, "600 K": 41.3, "1000 K": 53.6}, "isochoric_heat_capacity_J_per_K_mol_atoms": {"50 K": 4.9, "100 K": 10.8, "200 K": 17.6, "298 K": 20.7, "600 K": 23.7, "1000 K": 24.5}, "isochoric_specific_heat_at_298_K_J_per_g_K": 0.376, "mean_on_site_force_constant_N_per_m": {"Pd": 126, "Ir": 693, "F": 148}, "rms_displacement_along_one_axis_at_298_K_Å": {"Pd": 0.102, "Ir": 0.082, "F": 0.127}, "rms_displacement_along_one_axis_at_0_K_Å": {"Pd": 0.04, "Ir": 0.029, "F": 0.065}, "rms_displacement_by_axis_at_298_K_Å": {"Pd": {"c": 0.096, "perpendicular to c": 0.105}, "Ir": {"c": 0.074, "perpendicular to c": 0.085}, "F": {"c": 0.131, "perpendicular to c": 0.124}}}, "ground_state": {"method": "r²SCAN", "program": "dft", "energy_above_hull_meV_per_atom": 45, "magnetic_order": "ferromagnetic"}, "notes_on_the_results": {"notes": ["For the interpolation, each force constant is shared among its pair's periodic images, with weights that fall as the seventh power of their distance, and the shares are then adjusted to meet Born and Huang's conditions of rotational invariance and zero stress. That leaves the modes at the superlattice's own wavevectors as they were calculated.", "The zone's boundary is listed only where a wave doubles the cell. The softest mode there has 45% of its kinetic energy on Ir, 42% on F and 13% on Pd, and moves the atoms mostly perpendicular to c. F moves furthest.", "It's calculated as a metal, without LO–TO splitting, so if the real crystal has a gap, the top of each band of modes may be too low.", "The forces are those of its calculated ferromagnetic order at 0 K.", "The dispersion's lines are in the reciprocal axes of the conventional cell, and run from Γ up to the wave that doubles the primitive cell. A point with * is interpolated, which is least sure for the lowest branches, and can make a real mode imaginary, or an imaginary one real.", "The remaining notes are on the crystal's structure and ground state.", "The Pd ions lie on a symmetry axis and, by a rough count from the net moment, may have their d level partly filled. Uniform strains that split it led to no clearly lower state, but no run started from a Jahn–Teller distortion that alternates from ion to ion. So r²SCAN could have missed a gap that needs such a distortion, or an order of the orbitals or charges.", "The ground state's Fermi level lies about 0.3 eV below a gap of about 0.6 eV, with 1 hole between them for every 12 atoms."]}, "run_times": {"this_property": ["r²SCAN single point, 59 runs (spin-polarised): from 20 s (12 atoms, 576 k-points) to 2.7 min (24 atoms, 288 k-points) on 16 vCPUs, summing to 1.7 h.", "phonopy, phonon spectrum and thermal properties from given force constants (12 atoms): 2 s on 4 vCPUs (AMD EPYC).", "phonopy, phonon spectrum and thermal properties from given force constants (12 atoms): 3 s on 1 vCPU (Intel Xeon).", "phonopy, phonon density of states from given force constants (12 atoms): 1 s on 1 vCPU (Intel Xeon).", "phonopy, phonon dispersion from given force constants (12 atoms): 1 s on 1 vCPU (Intel Xeon).", "Together these used 27 vCPU-hours."]}}